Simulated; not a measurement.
{"formula": "C13H7F4N", "space_group": "Pc", "property": "Bader charges", "method": {"name": "r²SCAN+rVV10, with Bader's analysis of the density", "program": "our DFT code", "known_error": "In our tests on over 100 crystals, our DFT code's and VASP's mean charges of an element differed by 0.01 e in the median, and by about 0.3 e at most, in perchlorates, where our DFT code's match a calculation with all the electrons."}, "notes": ["Sites are numbered by element in the order of the structure's list, and are given only where an element's atoms differ by 0.05 e or more.", "A Bader charge is not an oxidation state: in a salt it's usually smaller, and in an alloy it also counts how the atoms share the space.", "Our own script averages the atoms' charges, and gives any maximum of the density on a bond between two like atoms of a non-metal or metalloid to those atoms.", "The remaining notes are on the crystal's structure and ground state.", "In a crystal of molecules, the gap in r²SCAN+rVV10 was typically 35 to 45% narrower than by G₀W₀ in our tests."], "values": {"mean_charges_e": {"C": 0.26, "H": 0.09, "N": -1.29, "F": -0.68}, "charges_of_unlike_sites_e": {"C1": 0.5, "C2": 0.54, "C3": 0.54, "C4": 0.52, "C5": 0.03, "C6": -0.03, "C7": 0.52, "C8": 0.03, "C9": -0.01, "C10": -0.01, "C11": 0.02, "C12": 0.01, "C13": 0.73}, "mean_basin_volumes_Å3": {"C": 9.8, "H": 6.4, "N": 15.6, "F": 15.5}}, "structure": {"cell": {"a": 4.469, "b": 9.947, "c": 11.995, "beta": 109.74}, "sites": [["C", "2a", 0, 0.0134, 0], ["C", "2a", 0.0096, 0.1032, 0.9118], ["C", "2a", 0.0184, 0.4666, 0.4574], ["C", "2a", 0.049, 0.3835, 0.3686], ["C", "2a", 0.2186, 0.4528, 0.5731], ["C", "2a", 0.2294, 0.0312, 0.1127], ["C", "2a", 0.2375, 0.2033, 0.9332], ["C", "2a", 0.2771, 0.2851, 0.393], ["C", "2a", 0.4548, 0.1324, 0.1338], ["C", "2a", 0.4517, 0.354, 0.599], ["C", "2a", 0.4625, 0.2199, 0.0439], ["C", "2a", 0.4829, 0.2699, 0.51], ["C", "2a", 0.7293, 0.1677, 0.5416], ["H", "2a", 0.1896, 0.5182, 0.6408], ["H", "2a", 0.2346, 0.0353, 0.6848], ["H", "2a", 0.2966, 0.2198, 0.3235], ["H", "2a", 0.6112, 0.3416, 0.6893], ["H", "2a", 0.6305, 0.1422, 0.2215], ["H", "2a", 0.6391, 0.2982, 0.0585], ["H", "2a", 0.8815, 0.1684, 0.6345], ["N", "2a", 0.762, 0.0839, 0.4655], ["F", "2a", 0.2307, 0.2843, 0.8423], ["F", "2a", 0.7878, 0.4407, 0.9278], ["F", "2a", 0.7921, 0.0952, 0.8031], ["F", "2a", 0.8459, 0.4017, 0.2577]], "relaxed_in": "r²SCAN+rVV10", "starting_structure": "a measured one from the Crystallography Open Database"}, "ground_state": {"method": "r²SCAN+rVV10", "program": "our DFT code", "energy_above_hull_meV_per_atom": 363, "magnetic_order": "none"}, "run_times": {"this_property": ["Our DFT code, r²SCAN+rVV10 single point with Bader charges (50 atoms, 84 k-points): 38 s on 16 vCPUs (Intel Xeon)."]}}